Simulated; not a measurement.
{"formula": "BaYCuSe3", "space_group": "Cmcm", "property": "surface energy and band edges", "of": {"face": "(1 3 0)", "termination": "Cu, with Ba at 0.50 Å beneath it as cut"}, "method": {"name": "r²SCAN+rVV10 on a slab, with HSE06 for the band edges that are marked so", "program": "dft", "known_error": "In our tests on ten faces, ionisation energies were on average 0.4 eV off in HSE06 and 0.8 in r²SCAN, and up to 1.1 and 1.7 too low (MgO), and seven faces' affinities 0.3 and 0.4 eV off on average, and up to 0.9 and 1.2; the surface energy is untested."}, "notes": ["The cut breaks 6.1 Ba–Se (3.23 to 3.32 Å), 4.0 Y–Se (2.87 Å) and 2.0 Cu–Se (2.50 Å) bonds per nm², for the two new faces together.", "The slab is bare and stoichiometric. A learned potential (PET-OMat) chose its cut and starting positions, from which r²SCAN+rVV10 relaxed it, with its middle held. A reconstruction may have been missed.", "The remaining notes are on the crystal's structure and ground state.", "r²SCAN+rVV10 puts Cu's and Ag's filled d levels too high, so such a compound's gap is typically 0.6 to 1.1 eV too narrow, and can close."], "values": {"surface_energy_J_per_m2": 0.59, "ionisation_energy_eV": 4.08, "electron_affinity_eV": 2.89, "ionisation_energy_hse06_eV": 4.5, "electron_affinity_hse06_eV": 2.73, "gap_at_face_eV": 1.19, "tensile_surface_stress_averaged_over_directions_N_per_m": 0.7, "outer_atoms_move_out_from_slab_middle_A": {"Cu": -0.54}}, "structure": {"cell": {"a": 4.147, "b": 13.908, "c": 10.593}, "sites": [["Ba", "4c", 0, 0.2538, 0.25], ["Y", "4a", 0, 0, 0], ["Cu", "4c", 0, 0.533, 0.25], ["Se", "4c", 0, 0.9321, 0.25], ["Se", "8f", 0, 0.3649, 0.5617]], "relaxed_in": "r²SCAN+rVV10", "starting_structure": "a calculated one from the Materials Project", "slab": {"atoms": 72, "thickness_A": 18.5, "surface_cell": {"a": 9.33, "b": 10.59, "gamma": 90.0}}}, "ground_state": {"method": "r²SCAN+rVV10", "program": "dft", "energy_above_hull_meV_per_atom": 0, "magnetic_order": "none"}, "run_times": {"this_property": ["The learned potential PET-OMat, first guess at the structure, which DFT may not use (12 atoms): 10 s on 4 vCPUs (AMD EPYC).", "The learned potential PET-OMat, screening and relaxations of candidate slabs, 3 runs (at most 128 atoms): from 36 s (1 face) to 2.9 min (13 faces) on 16 vCPUs, summing to 4.4 min.", "r²SCAN+rVV10 relaxation in a fixed cell, 8 runs (cell with vacuum): from 95 s (24 atoms, 8 k-points, 4 steps) to 26 min (72 atoms, 4 k-points, 6 steps) on 16 vCPUs, summing to 90 min.", "r²SCAN+rVV10 single point, 12 runs: from 29 s (24 atoms, 24 k-points) to 6.3 min (60 atoms, 14 k-points, cell with vacuum) on 16 vCPUs, summing to 31 min.", "r²SCAN+rVV10 single point, 5 runs: from 24 s (12 atoms, 48 k-points) to 2.2 min (24 atoms, 8 k-points, cell with vacuum) on 4 vCPUs, summing to 5.0 min.", "r²SCAN+rVV10 single point with band energies, 4 runs (cell with vacuum): from 2.9 min (36 atoms, 21 k-points, bands at 21 k-points) to 26 min (72 atoms, 6 k-points, bands at 12 k-points) on 16 vCPUs (AMD EPYC), summing to 66 min.", "r²SCAN+rVV10 single point with band energies, 2 runs (12 atoms, bands at 1 k-point): 21 s (24 k-points) and 37 s (81 k-points) on 4 vCPUs (AMD EPYC).", "HSE06 single point with band energies (12 atoms, 81 k-points, bands at 2 k-points): 3.4 min on 16 vCPUs (AMD EPYC).", "HSE06 single point, 2 runs (48 atoms, 4 k-points, cell with vacuum): 30 min to 2.1 h each on 32 vCPUs (AMD EPYC).", "HSE06 single point, 2 runs (cell with vacuum): 14 min (24 atoms, 8 k-points) and 64 min (36 atoms, 4 k-points) on 16 vCPUs (AMD EPYC).", "Together these used 156 vCPU-hours.", "These runs were for 4 cuts of its faces together."]}}